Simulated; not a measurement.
{"fragment": "Al(C2H5)2Cl", "formula": "AlC4H10Cl", "face": "NiAl(100)", "about": "Part of a network of reactions for the thermal atomic layer deposition of NiAl on itself. The slab was cut from the crystal at rev-vdW-DF2's lattice (a = 2.881 Å), and is 8.6 Å thick, with its lowest 57% of atoms held and Al outermost. In rev-vdW-DF2 its surface energy is 26% above that of the lowest face that was tried, (110), at chemical potentials midway between those of the film's equilibria with its two neighbouring solids. In rev-vdW-DF2's tests of this slab with Cl, CO and an adatom, a finer k-mesh than the energies' moved an energy of adsorption by up to 0.02 eV (1.4%), a wider cell (where the site was the same) by 0.007 eV (0.4%), and more held layers by 0.03 eV (1.9%), where the percentages are of those energies' mean size.", "method": "Plane-wave PAW DFT. rev-vdW-DF2 made the structures and vibrations, from starts that learned potentials proposed, and r²SCAN+rVV10, optB88-vdW and RPBE are single points on those structures. optB88-vdW is close kin to rev-vdW-DF2, so their agreement shows little, and RPBE has no dispersion, so it binds large fragments too weakly. A star marks what is adsorbed. Each fragment is alone in its cell on a clean face, where a film that grows is crowded and rough. Energies are electronic, with no zero-point energy unless they say so. The slab is Al48Ni36, with its lowest 48 atoms held, in a cell of 1.00 nm² by 27.5 Å, with a dipole correction. Its k-mesh is 2×2 shifted for structures and 3×3 shifted for energies, which are extrapolated from a Gaussian smearing of 0.2 eV. Each energy had a search for lower electronic states. rev-vdW-DF2's also tested for a magnet, and the other methods have spin only where it found one. Free molecules and solids were relaxed in rev-vdW-DF2 too, in cells and meshes of their own, and each method has one cutoff for them and the slab. Atoms count as bonded within 1.22 times the sum of their covalent radii plus 0.1 Å, and hollows of different stacking aren't told apart. Wavenumbers are with the slab held still, so by the reduced mass the stretch of a bond to one of its atoms is too low, by up to about half where that atom is much the lighter.", "search": "The learned potential PET-MAD relaxed 112 starts, which were made by docking it at random sites. It then tried 96 changes to the lowest. Another learned potential relaxed 144 more starts. DFT relaxed 6 of the proposed structures. Its state came from none of those searches' starts, but from a second search or a saddle's descent.", "known_errors": ["Against 9 binding energies of H, O and small molecules on Ru, Rh and Ir, derived from measurements, the mean absolute error was 0.33 eV (29% of the mean size) in rev-vdW-DF2, 0.49 (43%) in r²SCAN+rVV10, 0.33 (29%) in optB88-vdW and 0.29 (25%) in RPBE. In rev-vdW-DF2, all of them were too strong. RPBE's error is mostly that of NH₃ and two alkanes, which it binds too weakly or not at all. In rev-vdW-DF2, 7 differences between them of over 0.2 eV (0.61 on average) were 25% off, and 100% had the right sign. So rev-vdW-DF2 missed our pass mark (0.2 eV and 25%, with differences under 50% off and 85% right in sign). Trends between faces are barely tested. No measured case had a halogen, a precursor or a large ligand, or was on Mo or a compound.", "In all 26 whole reactions that were checked against tabulated enthalpies (of metal halides, carbonyls and RuO₄), all four methods put the way from the gaseous precursor to the film too far uphill, by a mean 1.6 to 1.9 eV a molecule (47% to 57% of the mean size). Their spread doesn't show this error, and how it's shared among the steps is unknown.", "A random 75 early fragments were searched again, about three times as hard and from another seed. In rev-vdW-DF2 that found a state over 0.1 eV lower (3% of a mean formation energy) in 6 of them, by at most 0.8 eV. The larger ones among them had had about 50 to 65 starts on PET-MAD, where later ones have 112."], "first_starts_that_became_something_else_on_PET-MAD": {"Al(C2H5)Cl* + C2H5*": 22, "Al(C2H5)2* + Cl*": 1}, "adsorption_energy_eV": {"reaction": "Al(C2H5)2Cl(g) → Al(C2H5)2Cl*", "rev-vdW-DF2": -2.09, "r²SCAN+rVV10": -2.27, "optB88-vdW": -2.15, "RPBE": -0.97, "range": "1.30 eV, 70% of their mean size (0.18 eV without RPBE)", "signs": "agree"}, "formation_energy_eV": {"reaction": "Al(solid) + 4 CH4(g) + HCl(g) → Al(C2H5)2Cl* + 3.5 H2(g)", "rev-vdW-DF2": -0.36, "r²SCAN+rVV10": -0.26, "optB88-vdW": -0.65, "RPBE": 1.17, "range": "1.82 eV, 298% of their mean size (0.39 eV without RPBE)", "signs": "differ, but only by RPBE's"}, "desorption": {"about": "Whole, by detailed balance with an ideal gas, assuming that every collision sticks with no barrier, on 15 sites a nm². It may react sooner. The adsorbate's atoms vibrate harmonically on a rigid slab, with imaginary modes and those under 50 cm⁻¹ raised to that, which understates the entropy of what is loosely bound.", "°C": [200, 300, 400], "rev-vdW-DF2_zero_point_change_on_adsorbing_eV": -0.01, "free_energy_of_adsorption_at_10_Pa_eV": {"rev-vdW-DF2": [-0.73, -0.46, -0.19], "r²SCAN+rVV10": [-0.92, -0.64, -0.37], "optB88-vdW": [-0.79, -0.51, -0.24], "RPBE": [0.39, 0.67, 0.94]}, "log10_rate_constant_per_s": {"rev-vdW-DF2": [-3.9, -0.2, 2.4], "r²SCAN+rVV10": [-5.9, -1.8, 1.0], "optB88-vdW": [-4.5, -0.7, 2.0], "RPBE": [8.0, 9.7, 10.8], "range": [13.9, 11.5, 9.8], "range_without_RPBE": [2.0, 1.6, 1.4]}}, "in_rev-vdW-DF2": {"bonded": "Al to 2 Al; C to 1 Al; Cl to 1 Al", "bonds_to_the_slab_Å": {"Al1–Al(s)": [2.51, 2.99], "C9–Al(s)": [2.14], "Cl16–Al(s)": [2.36]}, "own_bonds_Å": {"Al1–C2": 1.98, "C2–C5": 1.54, "Al1–C9": 2.3, "C9–C12": 1.54, "Al1–Cl16": 2.4}, "bader_charge_e": -1.32, "bader_charges_e": {"Al1": 1.13, "C2": -0.65, "C5": 0.03, "C9": -0.83, "C12": 0.02, "Cl16": -0.89}, "work_function_eV": {"clean": 4.22, "with_it": 3.96}, "largest_move_of_a_slab_atom_Å": 0.23, "wavenumbers_cm-1": "42 50 60 70 74 105 115 138 166 190 205 212 239 246 265 299 363 483 593 612 865 901 933 944 974 975 1159 1167 1168 1213 1363 1364 1389 1392 1435 1439 1444 1455 2801 2838 2914 2917 2923 2953 2972 2982 2986 2987", "poses_and_their_eV_above_it_on_the_structures_mesh": [["Al to 2 Al; C to 1 Al; Cl to 1 Al", 0.0], ["Al to 2 Al; C to 1 Al; Cl to 1 Al", 0.12]], "structure_Å": "Al1 0.00 0.00 2.33; C2 -0.16 0.73 4.17; H3 0.64 1.48 4.33; H4 0.02 -0.07 4.91; C5 -1.54 1.37 4.38; H6 -1.63 1.83 5.38; H7 -1.73 2.17 3.65; H8 -2.35 0.64 4.28; C9 2.01 -1.10 2.32; H10 2.53 -2.06 2.09; H11 1.25 -1.54 3.01; C12 2.97 -0.19 3.11; H13 2.62 0.85 3.18; H14 3.14 -0.55 4.13; H15 3.95 -0.16 2.60; Cl16 -1.63 -1.77 2.36; Al(s) -0.42 0.78 -0.01; Al(s) 1.90 -0.87 0.20; Al(s) -1.93 -1.72 0.02"}, "doubts": ["Some of these results are doubtful; see the notes after them."], "notes_on_the_results": {"doubts": ["In DFT 3 of its 6 starts didn't stay whole, and the lowest of those became Al(C2H5)Cl* + C2H5*, so this minimum may be a high and short-lived one, whose energy is no guide to how strongly the face binds it."]}, "run_times": ["a search for a fragment's poses with the learned potential PET-MAD (100 atoms): 1,105 s on 16 vCPUs (AMD EPYC).", "relaxations with a learned potential, and not DFT (100 atoms): 18 s on one shared H100.", "rev-vdW-DF2 relaxation of a slab, 7 runs (84 to 100 atoms): 53 to 436 s each on 16 vCPUs (AMD EPYC, Intel Xeon).", "rev-vdW-DF2 single point on a slab, with a search for lower electronic states, 3 runs (84 to 100 atoms): 37 to 979 s each on 16 vCPUs (AMD EPYC, Intel Xeon).", "r²SCAN+rVV10 single point on a slab, with a search for lower electronic states, 2 runs (84 to 100 atoms): 130 to 214 s each on 16 vCPUs (AMD EPYC, Intel Xeon).", "optB88-vdW single point on a slab, with a search for lower electronic states, 2 runs (84 to 100 atoms): 39 to 73 s each on 16 vCPUs (AMD EPYC, Intel Xeon).", "RPBE single point on a slab, with a search for lower electronic states, 2 runs (84 to 100 atoms): 44 to 66 s each on 16 vCPUs (Intel Xeon).", "rev-vdW-DF2 force constants of an adsorbate by finite differences in the DFT code, 3 runs (100 atoms): 431 to 502 s each on 16 vCPUs (AMD EPYC)."]}